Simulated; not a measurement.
{"formula": "K2BiCrSe4", "space_group": "P2/m", "property": "Bader charges", "method": {"name": "r²SCAN+rVV10, with Bader's analysis of the density", "program": "our DFT code", "known_error": "In our tests on over 100 crystals, our DFT code's and VASP's mean charges of an element differed by 0.01 e in the median, and by about 0.3 e at most, in perchlorates, where our DFT code's match a calculation with all the electrons."}, "notes": ["A Bader charge is not an oxidation state: in a salt it's usually smaller, and in an alloy it also counts how the atoms share the space.", "Our own script averages the atoms' charges, and gives any maximum of the density on a bond between two like atoms of a non-metal or metalloid to those atoms.", "The values leave out spin–orbit coupling.", "The remaining notes are on the crystal's structure and ground state.", "Without a U, the gap in r²SCAN+rVV10 of a compound with moments on an open d shell can be several times too narrow.", "r²SCAN+rVV10 can choose the wrong magnetic order, or give one to a crystal that really has none."], "structure": {"cell": {"a": 7.08, "b": 4.029, "c": 7.855, "beta": 107.03}, "sites": [["K", "1a", 0, 0, 0], ["K", "1e", 0.5, 0.5, 0], ["Bi", "1f", 0, 0.5, 0.5], ["Cr", "1g", 0.5, 0, 0.5], ["Se", "2m", 0.2662, 0, 0.7045], ["Se", "2n", 0.2983, 0.5, 0.3113]], "relaxed_in": "r²SCAN+rVV10", "starting_structure": "a calculated one from the Alexandria database"}, "values": {"mean_charges_e": {"K": 0.79, "Bi": 1.17, "Cr": 1.31, "Se": -1.01}, "mean_basin_volumes_Å3": {"K": 21.5, "Bi": 23.2, "Cr": 11.8, "Se": 34.1}}, "ground_state": {"method": "r²SCAN+rVV10", "program": "our DFT code", "energy_above_hull_meV_per_atom": 61, "magnetic_order": "antiferromagnetic"}, "run_times": {"this_property": ["Our DFT code, r²SCAN+rVV10 single point with Bader charges (16 atoms, 84 k-points, spin-polarised): 58 s on 16 vCPUs (Intel Xeon)."]}}